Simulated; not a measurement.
{"material": "amorphous SiO₂/largely crystalline HfO₂ with an oxide layer of 50% Nb and 50% Y", "family": "dipole layers between amorphous silica and largely crystalline hafnia", "design": {"dopant": "Nb", "codopant": "Y", "share": 50}, "added_cations_1e14_per_cm2": {"Nb": 3.63, "Y": 3.63}, "method": "Learned potentials made this structure. NEP89 quenched the two films, and PET-MAD relaxed them, and then, with every mass set to 25 u, melted the middle of the stack at 5000 K, held it at 3200 K for 4.5 ps, cooled it to 1400 K in 9 ps and then to 100 K, and relaxed it. r²SCAN at 500 eV (PAW, Γ point, dipole correction) then relaxed it for up to 12 steps, towards 0.12 eV/Å. Atoms tagged 0 stayed where the potentials put them, and those tagged 2 moved as one body. The undoped stacks' and crystalline oxides' values were calculated beforehand in the DFT code, with the same PAW files. A threshold shift is the vacuum step of a blank, which is the same stack with a layer of HfO₂, less this stack's.", "check_against_measurements": "This method missed its check: for six elements, differences between mean shifts were 0.32 V off, where 0.25 was allowed and predicting no change gives 0.44. That supports a large change's direction, and not its size. The other quantities are unchecked. No measured shift was compared for Nb. Measured with Y alone, in other stacks: −0.14 V for 0.1 nm of its oxide, and −0.22 V for 0.7 nm (Zheng et al., IEEE Transactions on Electron Devices, 2022).", "limits": "There is no silicon channel, gate metal or fixed charge, and the layer was put at the interface by hand. The potentials have no explicit long-range electrostatics. PET-MAD's energies favour large dipoles more than r²SCAN's do, so it probably exaggerates differences between layers. The slab's free faces can set its gap. The melt's height is fixed by an assumed volume for each oxide, which the added thickness mostly repeats.", "note": "This is one small glass. Its step scatters from glass to glass by 0.6 to 1.2 V, depending on the layer, so only the mean of many is a prediction. A state's shares are as the DFT code divides it among the atoms, and another division would give other shares.", "zero_of_the_shifts": "The blank only adds HfO₂ to HfO₂, which should shift nothing, yet its vacuum step lies 0.26 ± 0.05 V from that of the stack with no layer, for an unknown cause. So the zero of these shifts is unsure by about that much, and those from the blank were mostly more negative than the measured ones. This layer's mean shift is negative from the blank and positive from the stack with no layer, so the calculation doesn't show which way it moves a threshold.", "threshold_shift_of_all_cells_V": {"mean": -0.158, "standard_error": 0.061, "cells": 126, "mean_from_the_stack_with_no_layer": 0.104}, "r2SCAN": {"vacuum_step_hafnia_less_silica_eV": -0.424, "slab_gap_eV": 2.69, "highest_filled_state_shares": {"Si": 0.0, "O": 0.95, "Hf": 0.05, "Nb": 0.0, "Y": 0.0}, "lowest_empty_state_shares": {"Si": 0.02, "O": 0.32, "Hf": 0.01, "Nb": 0.65, "Y": 0.0}, "threshold_shift_V": -1.551, "largest_force_left_eV_per_angstrom": 0.115, "dopants": {"Nb": {"effective_coordination_number": 4.67, "oxygen_bond_angstrom": 1.92, "share_of_its_oxygens_on_Si": 0.41, "share_of_its_oxygens_on_Hf": 0.35}, "Y": {"effective_coordination_number": 5.52, "oxygen_bond_angstrom": 2.255, "share_of_its_oxygens_on_Si": 0.06, "share_of_its_oxygens_on_Hf": 0.88}}, "Si_O_Si_bridges": 42, "oxygens_on_one_Si": 12, "O_O_bonds": 0}, "structure_from_the_learned_potentials": {"cell_angstrom": [10.5, 10.5, 30.0], "elements": "Si Si O O O Si O Si Si O O Si O O Si O O O O O O Si O O Si Si Si Si O O O Si O O O O Si O Si O O O O O Si O O O Si O O Si O Si O O Si O O O Si O Si O O O O O Si O Si O O O O Hf O Hf O Hf O O Hf O Hf Hf O O Hf O O O Hf O Hf O Hf O O O Hf O Hf O Hf Hf O Hf O O O O O O O O O O O O Hf O O O O Hf Hf O O Hf O O O Hf Hf Hf O Hf O O Hf O O O O Nb O O O O Nb Nb O O Y Nb Y O O Y Y O O O O O O O", "tags": "011011000100011110110110101111011001110111111100100100111010000011000100212111112222122221121212211111221112212111212121221212121222212221112211111111111111111111111111", "positions_angstrom": [[5.265, 9.789, 6.476], [7.646, 5.723, 9.535], [6.198, 7.203, 14.977], [4.364, 3.748, 6.881], [8.87, 5.44, 10.644], [8.518, 5.635, 17.553], [2.082, 4.79, 7.532], [4.171, 7.804, 8.49], [0.012, 1.104, 7.203], [2.999, 9.143, 12.063], [4.382, 6.175, 8.209], [0.307, 8.926, 6.212], [2.952, 1.602, 7.686], [9.635, 9.525, 12.35], [9.363, 8.083, 11.718], [9.293, 1.412, 12.958], [6.238, 5.44, 12.695], [5.263, 8.869, 7.854], [10.171, 3.476, 11.606], [9.747, 7.511, 14.796], [6.665, 4.502, 9.002], [3.925, 7.922, 11.602], [1.786, 2.926, 9.414], [0.81, 10.486, 6.315], [10.319, 0.189, 13.227], [8.231, 9.89, 6.449], [0.552, 7.26, 13.905], [6.57, 6.882, 12.018], [2.706, 4.112, 12.801], [1.277, 0.552, 12.586], [0.596, 0.721, 8.701], [6.519, 3.839, 12.725], [0.067, 3.312, 14.162], [3.448, 6.298, 5.84], [4.139, 8.991, 5.55], [7.986, 7.558, 12.468], [2.712, 0.232, 11.885], [6.345, 3.214, 11.229], [2.056, 1.378, 9.019], [3.327, 6.46, 11.919], [9.317, 8.172, 10.094], [2.186, 10.264, 16.617], [6.645, 6.67, 10.404], [5.502, 3.018, 13.678], [10.357, 4.71, 10.588], [3.87, 1.033, 12.668], [1.498, 8.148, 5.421], [10.365, 4.466, 9.008], [9.467, 2.986, 12.966], [6.758, 9.815, 5.79], [2.825, 8.132, 7.631], [5.544, 3.628, 9.878], [8.307, 6.558, 8.301], [2.994, 7.885, 6.024], [4.046, 8.1, 10.021], [2.705, 0.611, 10.287], [2.915, 4.979, 11.411], [8.932, 0.849, 6.84], [0.103, 7.181, 12.332], [9.318, 9.075, 5.522], [3.603, 5.219, 7.101], [0.397, 2.699, 7.093], [4.455, 2.186, 7.488], [5.073, 0.924, 6.651], [4.111, 4.332, 10.441], [1.402, 5.223, 10.827], [5.297, 2.321, 8.887], [10.45, 8.149, 7.63], [1.056, 3.74, 8.202], [5.391, 7.956, 12.287], [9.045, 8.014, 8.46], [8.076, 9.159, 7.882], [2.058, 5.724, 24.52], [1.218, 7.964, 17.142], [9.054, 5.724, 24.516], [7.969, 8.162, 15.402], [7.231, 9.76, 19.041], [3.862, 0.671, 20.199], [2.853, 2.425, 14.981], [0.166, 10.125, 16.77], [9.047, 2.915, 24.576], [2.052, 0.474, 24.526], [0.305, 1.766, 24.154], [0.308, 0.512, 22.57], [0.879, 5.873, 17.265], [9.06, 9.603, 23.056], [9.058, 0.475, 24.527], [0.304, 3.238, 22.767], [3.806, 7.014, 24.152], [4.024, 1.539, 18.339], [1.956, 1.688, 20.032], [5.555, 8.164, 24.579], [7.21, 5.56, 20.386], [5.551, 0.473, 24.512], [5.45, 8.338, 19.41], [7.313, 0.507, 22.569], [2.056, 4.351, 23.048], [9.034, 4.772, 20.873], [2.043, 4.685, 20.996], [0.315, 9.8, 18.904], [3.766, 5.458, 20.193], [5.513, 9.786, 20.925], [9.051, 4.349, 23.05], [7.292, 5.76, 22.57], [0.363, 5.59, 20.364], [7.288, 0.77, 20.364], [7.556, 6.71, 16.906], [5.548, 4.354, 23.052], [2.058, 2.916, 24.576], [7.456, 7.475, 20.101], [2.056, 8.166, 24.578], [8.953, 9.012, 17.176], [2.013, 9.745, 20.926], [7.309, 1.752, 18.259], [7.31, 8.484, 22.767], [5.6, 1.81, 20.363], [5.551, 5.722, 24.53], [9.075, 9.78, 20.915], [3.794, 0.505, 22.564], [9.563, 6.494, 18.497], [5.556, 9.595, 23.049], [5.548, 2.914, 24.576], [1.951, 6.277, 18.926], [3.807, 8.48, 22.759], [0.26, 7.617, 20.27], [3.8, 1.764, 24.146], [0.351, 0.587, 20.511], [3.803, 3.228, 22.751], [5.42, 4.785, 16.52], [7.305, 7.013, 24.154], [0.308, 8.484, 22.757], [0.31, 5.761, 22.565], [7.298, 3.234, 22.757], [2.022, 8.361, 19.325], [0.308, 7.018, 24.148], [2.057, 9.602, 23.05], [3.81, 5.757, 22.568], [9.045, 8.528, 19.267], [5.501, 6.283, 18.889], [3.734, 9.543, 18.945], [7.301, 1.768, 24.148], [9.061, 8.164, 24.579], [0.483, 4.237, 18.734], [5.541, 4.614, 20.907], [5.423, 1.753, 16.04], [5.454, 6.592, 16.578], [1.72, 8.363, 14.26], [1.926, 4.386, 16.35], [3.636, 7.221, 16.22], [10.385, 10.397, 14.808], [1.749, 4.008, 14.46], [4.444, 1.627, 14.462], [4.187, 10.063, 14.923], [5.654, 8.51, 17.405], [6.452, 0.046, 16.997], [2.925, 8.891, 15.625], [9.223, 2.844, 18.298], [1.206, 5.857, 14.399], [9.195, 1.767, 20.208], [2.178, 2.664, 18.029], [5.506, 3.142, 18.128], [3.652, 4.13, 18.741], [7.672, 4.602, 18.513], [9.547, 4.841, 16.624], [3.69, 7.472, 20.249], [8.052, 3.682, 13.239], [7.338, 9.936, 15.192], [0.149, 1.538, 17.367]]}, "structure_after_r2SCAN": {"cell_angstrom": [10.5, 10.5, 30.0], "elements": "Si Si O O O Si O Si Si O O Si O O Si O O O O O O Si O O Si Si Si Si O O O Si O O O O Si O Si O O O O O Si O O O Si O O Si O Si O O Si O O O Si O Si O O O O O Si O Si O O O O Hf O Hf O Hf O O Hf O Hf Hf O O Hf O O O Hf O Hf O Hf O O O Hf O Hf O Hf Hf O Hf O O O O O O O O O O O O Hf O O O O Hf Hf O O Hf O O O Hf Hf Hf O Hf O O Hf O O O O Nb O O O O Nb Nb O O Y Nb Y O O Y Y O O O O O O O", "tags": "011011000100011110110110101111011001110111111100100100111010000011000100212111112222122221121212211111221112212111212121221212121222212221112211111111111111111111111111", "positions_angstrom": [[5.265, 9.789, 6.476], [7.651, 5.723, 9.534], [6.208, 7.151, 14.747], [4.364, 3.748, 6.881], [8.89, 5.471, 10.631], [8.526, 5.746, 17.315], [2.082, 4.79, 7.532], [4.171, 7.804, 8.49], [0.012, 1.104, 7.203], [3.032, 9.164, 12.033], [4.382, 6.175, 8.209], [0.307, 8.926, 6.212], [2.952, 1.602, 7.686], [9.614, 9.555, 12.251], [9.382, 8.09, 11.689], [9.306, 1.47, 12.743], [6.252, 5.424, 12.638], [5.263, 8.869, 7.854], [10.269, 3.612, 11.647], [9.872, 7.518, 14.761], [6.665, 4.502, 9.002], [3.955, 7.939, 11.594], [1.783, 2.923, 9.417], [0.81, 10.486, 6.315], [10.317, 0.25, 13.058], [8.231, 9.89, 6.449], [0.647, 7.273, 13.83], [6.583, 6.885, 12.025], [2.705, 4.095, 12.694], [1.28, 0.579, 12.424], [0.596, 0.721, 8.701], [6.545, 3.828, 12.698], [0.086, 3.253, 14.155], [3.448, 6.298, 5.84], [4.139, 8.991, 5.55], [8.02, 7.553, 12.51], [2.745, 0.242, 11.813], [6.384, 3.2, 11.202], [2.056, 1.378, 9.019], [3.375, 6.47, 11.912], [9.312, 8.166, 10.076], [2.197, 10.385, 16.381], [6.683, 6.698, 10.407], [5.528, 3.007, 13.632], [10.402, 4.789, 10.571], [3.884, 1.097, 12.551], [1.498, 8.148, 5.421], [10.365, 4.466, 9.008], [9.501, 3.032, 12.93], [6.758, 9.815, 5.79], [2.825, 8.132, 7.631], [5.559, 3.621, 9.874], [8.307, 6.558, 8.301], [2.994, 7.885, 6.024], [4.057, 8.106, 10.011], [2.76, 0.573, 10.212], [2.944, 5.012, 11.355], [8.932, 0.849, 6.84], [0.146, 7.219, 12.266], [9.318, 9.075, 5.522], [3.603, 5.219, 7.101], [0.397, 2.699, 7.093], [4.455, 2.186, 7.488], [5.073, 0.924, 6.651], [4.139, 4.352, 10.398], [1.456, 5.312, 10.726], [5.297, 2.321, 8.887], [10.45, 8.149, 7.63], [1.056, 3.74, 8.202], [5.427, 7.986, 12.252], [9.045, 8.014, 8.46], [8.076, 9.159, 7.882], [2.026, 5.828, 24.264], [1.301, 8.102, 16.952], [9.022, 5.828, 24.261], [7.968, 8.125, 15.054], [7.214, 9.813, 18.809], [3.82, 0.734, 19.965], [2.898, 2.428, 14.912], [0.193, 10.228, 16.573], [9.015, 3.018, 24.32], [2.021, 0.577, 24.27], [0.273, 1.869, 23.898], [0.277, 0.616, 22.315], [0.884, 5.971, 17.014], [9.029, 9.707, 22.801], [9.027, 0.579, 24.272], [0.272, 3.342, 22.512], [3.774, 7.118, 23.897], [3.932, 1.612, 18.136], [1.92, 1.787, 19.85], [5.524, 8.268, 24.324], [7.203, 5.65, 20.151], [5.52, 0.577, 24.257], [5.424, 8.457, 19.085], [7.282, 0.61, 22.314], [2.025, 4.455, 22.793], [9.013, 4.85, 20.614], [2.02, 4.773, 20.739], [0.296, 9.874, 18.672], [3.73, 5.542, 19.94], [5.478, 9.873, 20.648], [9.019, 4.453, 22.795], [7.26, 5.864, 22.315], [0.343, 5.689, 20.124], [7.272, 0.847, 20.119], [7.558, 6.85, 16.72], [5.517, 4.458, 22.797], [2.026, 3.02, 24.321], [7.456, 7.54, 19.822], [2.024, 8.27, 24.323], [8.896, 9.192, 16.912], [2.005, 9.838, 20.676], [7.357, 1.808, 18.064], [7.278, 8.588, 22.512], [5.58, 1.889, 20.087], [5.519, 5.826, 24.275], [9.042, 9.864, 20.658], [3.762, 0.608, 22.309], [9.599, 6.618, 18.218], [5.525, 9.699, 22.794], [5.517, 3.018, 24.321], [1.928, 6.358, 18.695], [3.775, 8.584, 22.504], [0.239, 7.708, 20.043], [3.769, 1.868, 23.891], [0.326, 0.675, 20.273], [3.771, 3.332, 22.496], [5.487, 4.782, 16.306], [7.273, 7.117, 23.899], [0.277, 8.588, 22.502], [0.278, 5.865, 22.31], [7.267, 3.338, 22.502], [2.014, 8.434, 19.104], [0.277, 7.122, 23.893], [2.026, 9.706, 22.795], [3.778, 5.861, 22.313], [9.032, 8.617, 19.016], [5.483, 6.421, 18.547], [3.685, 9.619, 18.667], [7.27, 1.871, 23.893], [9.029, 8.268, 24.324], [0.463, 4.347, 18.487], [5.517, 4.732, 20.636], [5.489, 1.669, 15.926], [5.455, 6.578, 16.393], [1.814, 8.368, 14.177], [1.945, 4.425, 16.211], [3.617, 7.154, 16.1], [10.388, 10.49, 14.628], [1.787, 3.97, 14.368], [4.472, 1.572, 14.378], [4.198, 10.069, 14.733], [5.603, 8.666, 17.076], [6.769, 0.037, 16.72], [2.986, 8.914, 15.574], [9.216, 2.964, 18.124], [1.259, 5.841, 14.274], [9.18, 1.857, 20.009], [2.145, 2.761, 17.857], [5.484, 3.097, 17.935], [3.674, 4.211, 18.501], [7.686, 4.721, 18.28], [9.543, 4.954, 16.369], [3.707, 7.554, 19.982], [8.081, 3.71, 13.224], [7.377, 9.885, 14.784], [0.13, 1.63, 17.19]]}, "run_times": ["melt and quench of 2 cells with the learned potential PET-MAD, 64 runs (168 atoms): 2,430 to 6,181 s each on 4 vCPUs (AMD EPYC, Intel Xeon).", "r²SCAN relaxation, 128 runs (168 atoms): 105 to 1,023 s each on 16 vCPUs (AMD EPYC, Intel Xeon).", "HSE06 single point, 4 runs (168 atoms): 433 to 1,474 s each on 16 vCPUs (AMD EPYC, Intel Xeon)."]}